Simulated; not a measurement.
{"step": "SiBr* + H* → HBr* + Si*", "face": "tetragonal MoSi₂(110)", "about": "Part of a network of reactions for the thermal atomic layer deposition of MoSi2 on itself. The slab was cut from the crystal at rev-vdW-DF2's lattice (a = 3.215, c = 7.867 Å), and is 6.8 Å thick, with its lowest 50% of atoms held and Mo and Si outermost. In rev-vdW-DF2 its surface energy is 8% above that of the lowest face that was tried, (112), at chemical potentials midway between those of the film's equilibria with its two neighbouring solids. In rev-vdW-DF2's tests of this slab with Cl, CO and an adatom, a finer k-mesh than the energies' moved an energy of adsorption by up to 0.005 eV (0.2%), a wider cell (where the site was the same) by 0.007 eV (0.3%), and more held layers by 0.04 eV (2.1%), where the percentages are of those energies' mean size. The film is taken to be this form of the crystal, though it may grow in another, or be amorphous.", "method": "Plane-wave PAW DFT in our DFT code. rev-vdW-DF2 made the structures and vibrations, from starts that learned potentials proposed, and r²SCAN+rVV10, optB88-vdW and RPBE are single points on those structures. optB88-vdW is close kin to rev-vdW-DF2, so their agreement shows little, and RPBE has no dispersion, so it binds large fragments too weakly. A star marks what is adsorbed. Each fragment is alone in its cell on a clean face, where a film that grows is crowded and rough. Energies are electronic, with no zero-point energy unless they say so. The slab is Mo28Si56, with its lowest 42 atoms held, in a cell of 1.25 nm² by 22.5 Å, with a dipole correction. Its k-mesh is 2×2 shifted for structures and 3×3 for energies, which are extrapolated from a Gaussian smearing of 0.2 eV. Each energy had a search for lower electronic states. rev-vdW-DF2's also tested for a magnet, and the other methods have spin only where it found one. Wavenumbers are with the slab held still, so by the reduced mass the stretch of a bond to one of its atoms is too low, by up to about half where that atom is much the lighter. Reactants and products are each at their lowest found, and apart, from runs that aren't among those timed here. Atoms count as bonded within 1.22 times the sum of their covalent radii plus 0.1 Å, and hollows of different stacking aren't told apart.", "search": "The learned potential PET-MAD began 36 scans and 80 guesses with the bonds half made, and refined the lowest, which it also tried at 24 other places. Another learned potential climbed from 32 copies of the lowest tops. DFT tried 1 of the lowest paths, and a lower one may exist. Moves between sites and conformers are taken to be faster than the step. One calculator jumped between all these structures, which is the likely cause of any warning on its trajectory's energy.", "known_errors": ["Against 15 barriers of small molecules on Ru, Rh, Ir and NiAl, derived from measurements (three are those of functionals that match molecular beams, one of them RPBE), the mean absolute error was 0.41 eV (46% of the mean size) in rev-vdW-DF2, 0.50 (55%) in r²SCAN+rVV10, 0.35 (39%) in optB88-vdW and 0.16 (18%) in RPBE. On average rev-vdW-DF2 put the 7 from the gas 0.56 eV (77%) too low, the 5 splittings on the surface 0.29 eV (31%) too low and the 3 recombinations 0.28 eV (22%) too high. In rev-vdW-DF2, 29 differences between them of over 0.2 eV (0.87 on average) were 58% off, and 86% had the right sign. So rev-vdW-DF2 missed our pass mark (0.2 eV and 25%, with differences under 50% off and 85% right in sign). RPBE met it. Trends between faces are barely tested. No measured case had a halogen, a precursor or a large ligand, or was on Mo or a silicide.", "A random 162 steps were searched again on PET-MAD alone, about three times as hard and from another seed. In rev-vdW-DF2 its top was over 0.1 eV lower (about 14% of a typical barrier) in 24, and that much higher in 11. Only 10 of the lower ones were converged saddles that lead to the products, and those were at most 0.5 eV lower.", "As a test of the program alone, VASP made r²SCAN+rVV10 single points on the same structures for 1099 steps of smaller fragments without spin. Its barriers differed from our DFT code's by a mean 0.004 eV (0.6% of their mean size), and by at most 0.03."], "outcome": "On the lowest proposed path DFT couldn't converge this step's saddle, so the barrier is only an estimate, which may be too high or too low. The top is no stationary point: DFT relaxed it with its reacting coordinates held where PET-MAD's path was highest, and with springs on any other bond within the adsorbate that was about to part. ", "reaction_energy_eV": {"rev-vdW-DF2": 0.82, "r²SCAN+rVV10": 0.77, "optB88-vdW": 0.85, "RPBE": 0.76, "range": "0.09 eV, 11% of their mean size (0.08 eV without RPBE)", "signs": "agree"}, "in_rev-vdW-DF2": {"apart": {"SiBr*": "Si to 2 Mo and 2 Si; Br to 1 Mo", "H*": "H to 1 Mo", "HBr*": "Br to 1 Mo", "Si*": "Si to 2 Mo and 2 Si"}, "at_the_top": {"bonds_to_the_slab_Å": {"Si1–Si(s)": [2.32, 2.33], "Si1–Mo(s)": [2.73, 3.17], "Br2–Mo(s)": [3.08]}, "own_bonds_Å": {"Br2–H3": 1.5}, "bader_charge_e": -0.05, "bader_charges_e": {"Si1": -0.0, "Br2": -0.17, "H3": 0.12}, "work_function_eV": {"clean": 4.45, "with_it": 4.6}, "d_band_centre_of_the_bonded_atoms_when_clean_eV": -0.11, "largest_move_of_a_slab_atom_Å": 0.16, "wavenumbers_cm-1": "12i 35 48 125 241 327 366 373 1838", "structure_Å": "Si1 0.00 0.00 1.85; Br2 -0.36 -3.66 2.91; H3 -0.65 -5.04 2.40; Si(s) 1.34 -0.59 0.04; Si(s) -1.45 -0.05 0.03; Mo(s) 0.37 1.91 -0.06; Mo(s) -0.47 -2.55 0.04"}}, "run_times": ["a search for a fragment's poses with the learned potential PET-MAD (86 atoms): 208 s on 16 vCPUs (Intel Xeon).", "a search for a step's saddles with the learned potential PET-MAD (87 atoms): 3,089 s on 16 vCPUs (AMD EPYC).", "rev-vdW-DF2 search for a saddle and its ends in our DFT code, with the learned potential PET-MAD choosing the steps (87 atoms): 6,528 s on 16 vCPUs (Intel Xeon).", "rev-vdW-DF2 relaxation of a slab in our DFT code (84 atoms): 23 s on 16 vCPUs (AMD EPYC).", "rev-vdW-DF2 single point on a slab in our DFT code, with a search for lower electronic states, 3 runs (84 to 87 atoms): 35 to 324 s each on 16 vCPUs (AMD EPYC, Intel Xeon).", "r²SCAN+rVV10 single point on a slab in our DFT code, with a search for lower electronic states, 2 runs (84 to 87 atoms): 192 to 251 s each on 16 vCPUs (Intel Xeon).", "optB88-vdW single point on a slab in our DFT code, with a search for lower electronic states, 2 runs (84 to 87 atoms): 33 to 63 s each on 16 vCPUs (AMD EPYC, Intel Xeon).", "RPBE single point on a slab in our DFT code, with a search for lower electronic states, 2 runs (84 to 87 atoms): 41 to 101 s each on 16 vCPUs (Intel Xeon).", "searches for saddles and their ends with a learned potential, and not DFT (87 atoms): 33 s on one shared H100.", "rev-vdW-DF2 force constants of an adsorbate by finite differences in our DFT code (87 atoms): 377 s on 16 vCPUs (Intel Xeon)."]}